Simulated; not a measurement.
{"formula": "CrTiGeO6", "space_group": "P4_2nm", "property": "dielectric response", "method": {"name": "r²SCAN+U (U = 1 eV on Cr and 1.4 eV on Ti) finite displacements for the vibrations and the Born charges, by forces and Berry phases, and HSE06 perturbation theory for the electronic permittivity, at 0 K, in its magnetic order", "program": "dft", "known_error": "In our tests of this method on magnetic insulators in which HSE06 gave a value, most of them with a U, the electronic permittivity was typically 5% from the measured one (12 crystals, whose mean errors reached 10%), and the static one typically 7% (15, many measured at room temperature, whose mean errors reached 21%)."}, "notes": ["Perturbation theory here doesn't take r²SCAN with spin, so the electronic permittivity is HSE06's, on the same structure.", "The indices and the reflectance, at normal incidence, hold well below the gap and above the vibrations, and the polarisability is by Clausius and Mossotti's relation. A single permittivity is a mean over directions, and the single index and the reflectance follow from the mean electronic permittivity. The principal indices are listed lowest first, and the birefringence is their spread.", "Tensors have x along a and y in the plane of a and b, and a Born tensor is that of the atom at its site's listed position, with a row for each direction of the field. An element's sites are numbered in the structure's order.", "The listed frequencies are harmonic, at Γ and transverse, with each degenerate set given once, and a negative one is imaginary. Stability away from Γ wasn't calculated.", "The remaining notes are on the crystal's structure and ground state.", "r²SCAN+U can choose the wrong magnetic order, or give one to a crystal that really has none."], "caution": "Some of these results are doubtful; see the notes after them.", "structure": {"cell": {"a": 4.471, "c": 8.789}, "sites": [["Cr", "2a", 0, 0, 0], ["Ti", "2a", 0, 0, 0.3283], ["Ge", "2a", 0, 0, 0.6669], ["O", "4c", 0.1911, 0.1911, 0.8318], ["O", "4c", 0.199, 0.199, 0.5049], ["O", "4c", 0.2011, 0.2011, 0.1658]], "relaxed_in": "r²SCAN+U (U = 1 eV on Cr and 1.4 eV on Ti)", "starting_structure": "a calculated one from the Alexandria database"}, "values": {"static_permittivity": null, "electronic_permittivity": 6.16, "ionic_permittivity": null, "refractive_index": 2.48, "principal_refractive_indices": [2.464, 2.464, 2.521], "birefringence": 0.057, "reflectance_below_the_gap": 0.181, "electronic_polarisability_Å3_per_formula_unit": 13.3, "static_permittivity_tensor": null, "electronic_permittivity_tensor": [[6.07, 0, 0], [0, 6.07, 0], [0, 0, 6.35]], "born_charges_e": [{"site": "Cr", "mean": 5.64, "tensor": [[5.58, -1.5, 0], [-1.5, 5.58, 0], [0, 0, 5.75]]}, {"site": "Ti", "mean": 6.79, "tensor": [[6.71, -0.51, 0], [-0.51, 6.71, 0], [0, 0, 6.95]]}, {"site": "Ge", "mean": 4.82, "tensor": [[4.82, -0.32, 0], [-0.32, 4.82, 0], [0, 0, 4.82]]}, {"site": "O1", "mean": -2.88, "tensor": [[-2.94, -1.55, 0.74], [-1.55, -2.94, 0.74], [0.55, 0.55, -2.77]]}, {"site": "O2", "mean": -3.04, "tensor": [[-3.31, -1.87, -0.34], [-1.87, -3.31, -0.34], [-0.37, -0.37, -2.51]]}, {"site": "O3", "mean": -2.7, "tensor": [[-2.3, -0.8, 0.29], [-0.8, -2.3, 0.29], [-0.02, -0.02, -3.49]]}], "infrared_active_frequencies_cm-1": [-81, 142, 171, 258, 296, 319, 338, 341, 369, 384, 402, 433, 434, 477, 512, 534, 544, 587, 624, 636, 723, 781], "permittivity_that_each_adds": null, "other_optical_frequencies_cm-1": [156, 199, 244, 288, 310, 350, 396, 424, 462, 527, 557, 651, 685, 729, 820], "highest_polar_longitudinal_frequency_cm-1": 841}, "ground_state": {"method": "r²SCAN+U", "program": "dft", "energy_above_hull_meV_per_atom": 49, "magnetic_order": "antiferromagnetic"}, "notes_on_the_results": {"notes": ["The static permittivity is too unsure to count as a result. A vibration at Γ is imaginary, at 81i cm⁻¹, so in r²SCAN+U the crystal would distort, unless zero-point motion or heat holds it. The ions' response holds only at a minimum. Moving the atoms along the vibration at 81i cm⁻¹ would lower the space group to Cm or Pc, or further, depending on how its components are combined. From the electrons and the real vibrations alone, the static permittivity would be 36.7 in the plane of a and b and 26.9 along c, with a mean of 33.4. That leaves out a polar vibration that came out imaginary or at zero, so a real crystal's value may be far higher for a field along that vibration's dipole.", "The lowest optical vibration's kinetic energy is 43% O, 39% Ti and 15% Ge, and the highest one's 99% O.", "By site, the lowest vibration's kinetic energy is 39% Ti, 21% O1, 15% Ge and 15% O3.", "Where the gap without exact exchange is narrow or closed, as it is here, HSE06's electronic permittivity can be far off.", "For comparison, the crystal was relaxed again and calculated wholly in PBEsol, with a U of 2.8 eV on Cr. Its volume there is 0.1% smaller. Its gap on the k-mesh is then 0.47 eV. That gives a mean electronic permittivity of 9.12 and a static one of 293, with the lowest vibration at 48 cm⁻¹. That relaxation, and any run in PBEsol with phonons or Berry phases, count in this record's times, but not in its values.", "The remaining notes are on the crystal's structure and ground state.", "In our tests on oxides of tetravalent or pentavalent Cr, so narrow a gap in r²SCAN with a U was typically a quarter of HSE06's. So it may be several times too narrow, though the only one that we could set against measurement was too wide."]}, "run_times": {"this_property": ["r²SCAN+U finite-difference Γ-point phonons with their ground state (36 atoms, 75 k-points, spin-polarised): 14 min on 16 vCPUs (AMD EPYC).", "r²SCAN+U single point with Berry-phase polarisation, 22 runs (36 atoms, 6×6×6 k-mesh, spin-polarised): 19 s to 6.3 min each on 16 vCPUs, summing to 64 min.", "HSE06 single point (36 atoms, 32 k-points, spin-polarised): 11 min on 16 vCPUs (Intel Xeon).", "HSE06 DFPT permittivity and Born charges with their ground state (36 atoms, 32 k-points, further k-points of its own for the field's response, spin-polarised): 11 min on 32 vCPUs (Intel Xeon).", "PBEsol+U single point, 4 runs (36 atoms, 32 k-points, spin-polarised): 25 to 54 s each on 4 vCPUs (Intel Xeon), summing to 2.4 min.", "PBEsol+U single point, 2 runs (36 atoms, spin-polarised): 12 s (147 k-points) and 21 s (6×6×6 k-mesh) on 16 vCPUs.", "PBEsol+U search for the lowest filling of the orbitals (36 atoms, 9 k-points, spin-polarised, light settings): 2.2 min on 4 vCPUs (Intel Xeon).", "PBEsol+U relaxation (36 atoms, 75 k-points, spin-polarised, 6 steps): 18 s on 16 vCPUs (Intel Xeon).", "PBEsol+U single point with band energies, 3 runs (36 atoms, 147 k-points, spin-polarised): from 12 s (bands at 7 k-points) to 77 s (bands at 59 k-points) on 16 vCPUs, summing to 1.9 min.", "PBEsol+U DFPT Γ-point phonons, permittivity and Born charges with their ground state (36 atoms, 147 k-points, further k-points of its own for the field's response, spin-polarised): 13 min on 16 vCPUs (Intel Xeon).", "PBEsol+U DFPT Γ-point phonons with their ground state (36 atoms, 512 k-points, spin-polarised): 50 min on 16 vCPUs (Intel Xeon).", "Together these used 48 vCPU-hours."]}}